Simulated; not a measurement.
{"formula": "Ba2Cu2Cd2S5", "space_group": "C2/m", "property": "self-trapping of a carrier as a small polaron", "of": {"carrier": "hole"}, "method": {"name": "r²SCAN supercell at one k-point, searched from several distortions in PBEsol, with the carrier's self-interaction avoided by taking its energy from an orbital of the distorted, neutral cell and its forces from a run with a twentieth of it, and corrected for the cell's size", "program": "VASP 6.6.1, with our DFT code for the permittivities, and pydefect 0.10.1 for the correction", "known_error": "In 34 cases in oxides and halides, of which only three were free holes, it agreed with measurement on whether a carrier traps itself."}, "notes": ["A starting distortion around a single atom was calculated for Cu and S, and for no other element.", "Only a few of the crystal's bonds and sites were distorted, so a trap elsewhere isn't ruled out.", "The remaining notes are on the crystal's structure and ground state.", "r²SCAN puts Cu's and Ag's filled d levels too high, so such a compound's gap is typically 0.6 to 1.1 eV too narrow, and can close."], "caution": "Some of these results are doubtful; see the notes after them.", "values": {"trapping_energy_eV": 0.0}, "structure": {"cell": {"a": 14.717, "b": 4.102, "c": 9.204, "beta": 113.58}, "sites": [["Ba", "4i", 0.3298, 0, 0.8038], ["Cu", "4i", 0.3759, 0, 0.4533], ["Cd", "4i", 0.0503, 0, 0.7572], ["S", "2a", 0, 0, 0], ["S", "4i", 0.1285, 0, 0.4409], ["S", "4i", 0.3369, 0, 0.1852]], "relaxed_in": "r²SCAN", "starting_structure": "a calculated one from the Open Quantum Materials Database"}, "ground_state": {"method": "r²SCAN", "program": "our DFT code", "energy_above_hull_meV_per_atom": 9, "magnetic_order": "none"}, "notes_on_the_results": {"notes": ["The supercell has 55 atoms, and its images lie 10.1 Å apart. In that cell, at one mean-value k-point, away from Γ, VASP relaxed seven starting distortions with PBEsol, and then with r²SCAN the lowest that stayed localised and the likeliest that didn't. In r²SCAN, at that k-point, the undistorted cell's highest filled orbital is 63% on Cu and 33% on S, counting only what lies within spheres about the atoms.", "No self-trapped hole was found. Held on and around one Cu (one with 3 S neighbours), it costs 0.05 eV more than a free hole at the valence-band top, and is on the verge of spreading out. So the trapping energy is given as 0, though that cost is within this method's error. A large polaron, wider than the cell, isn't ruled out."]}, "run_times": {"this_property": ["Our DFT code, r²SCAN single point (11 atoms, 36 k-points): 12 s on 4 vCPUs (Intel Xeon).", "Our DFT code, r²SCAN DFPT Γ-point phonons, permittivity and Born charges with their ground state (11 atoms, 108 k-points, further k-points of its own for the field's response): 80 s on 16 vCPUs (AMD EPYC).", "pydefect, finite-size charge corrections, 4 runs: 2 to 3 s each on 4 vCPUs (Intel Xeon), summing to 9 s."]}}